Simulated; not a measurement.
{"series": "Core levels after adsorption of MeNH2 on hydroxylated amorphous oxides", "what_changes": "the oxide", "about": "These values are gathered from the members' own records, and the series may have further members that aren't given here. A pair of members is compared in the methods that have both. The methods disagree on it if two put it in opposite orders, each by more than any stated margin, and it's otherwise too close to tell if one is within that margin. Signs are counted likewise. A percentage is null where the mean size is within the margin. Agreement between methods doesn't show that they're right.", "quantities": [{"quantity": "N 1s binding energy from the clean face's vacuum level, in eV", "methods_and_checks": ["Plane-wave PAW DFT in VASP 6.6.1, as the difference of total energies with and without a core hole, corrected on a surface for the hole's periodic images. Each functional takes the same structure, which r²SCAN+rVV10 in our DFT code relaxed, mostly from a learned potential's proposal. Each element's binding energies are tied to one measured line, so the functionals' agreement on their size shows little, and it's their changes between members that test them. The runs have a frozen core, and on our test molecules r²SCAN's 2p shifts of Al, Si, P and S were on average 6 to 7% larger than all-electron PySCF's, by up to 0.6 eV, and some metals' were off by as large a share or more. A small shift whose initial- and final-state parts nearly cancel can be off by a larger one. A member with unlike atoms of an element gives the sort that its note names. Unless the quantity names an element, that atom can be of another element from one member to the next, as the one that binds comes first. Outside metals each face has its own zero, its vacuum level, so a change of binding energy between faces includes that of their potentials, and spectra wouldn't show it as it stands. Members can differ in their site and coverage, and their own records have the known errors."], "members": [{"member": "amorphous Al₂O₃ with 7.2 OH per nm²", "note": "1s of N in MeNH2, bonded to 2 H and C, and to Al of the surface", "r²SCAN": 406.2, "HSE06": 406.28, "PBEsol": 406.16}, {"member": "amorphous SiO₂ with 4.1 OH per nm²", "note": "1s of N in MeNH2 (which has no bond to the surface), bonded to 2 H and C; its sort is unchecked against measurements", "r²SCAN": 405.46, "HSE06": 405.47, "PBEsol": 405.45}, {"member": "amorphous HfO₂ with 6.7 OH per nm²", "note": "1s of N in MeNH2, bonded to 2 H and C, and to Hf of the surface; its sort is unchecked against measurements", "r²SCAN": 404.91, "HSE06": 404.97, "PBEsol": 404.85}], "agreement": {"margin": 0.1, "all methods": {"on_each_member's_sign": {"agree": 3, "disagree": 0}, "on_each_pair's_order": {"agree": 3, "disagree": 0}}, "HSE06 against r²SCAN": {"on_each_member's_sign": {"agree": 3, "disagree": 0}, "on_each_pair's_order": {"agree": 3, "disagree": 0}, "mean_difference": 0.05, "mean_absolute_difference_as_percent_of_the_mean_size": 0.0, "mean_absolute_difference_in_changes_between_members_as_percent_of_their_mean_size": 5.4}, "PBEsol against r²SCAN": {"on_each_member's_sign": {"agree": 3, "disagree": 0}, "on_each_pair's_order": {"agree": 3, "disagree": 0}, "mean_difference": -0.0367, "mean_absolute_difference_as_percent_of_the_mean_size": 0.0, "mean_absolute_difference_in_changes_between_members_as_percent_of_their_mean_size": 3.9}}}, {"quantity": "shift from free MeNH2's N bonded to 2 H and C, in eV", "methods_and_checks": ["Plane-wave PAW DFT in VASP 6.6.1, as the difference of total energies with and without a core hole, corrected on a surface for the hole's periodic images. Each functional takes the same structure, which r²SCAN+rVV10 in our DFT code relaxed, mostly from a learned potential's proposal. Each element's binding energies are tied to one measured line, so the functionals' agreement on their size shows little, and it's their changes between members that test them. The runs have a frozen core, and on our test molecules r²SCAN's 2p shifts of Al, Si, P and S were on average 6 to 7% larger than all-electron PySCF's, by up to 0.6 eV, and some metals' were off by as large a share or more. A small shift whose initial- and final-state parts nearly cancel can be off by a larger one. A member with unlike atoms of an element gives the sort that its note names. Unless the quantity names an element, that atom can be of another element from one member to the next, as the one that binds comes first. Outside metals each face has its own zero, its vacuum level, so a change of binding energy between faces includes that of their potentials, and spectra wouldn't show it as it stands. Members can differ in their site and coverage, and their own records have the known errors."], "members": [{"member": "amorphous Al₂O₃ with 7.2 OH per nm²", "note": "1s of N in MeNH2, bonded to 2 H and C, and to Al of the surface; counted from free MeNH2's N bonded to 2 H and C", "r²SCAN": 1.11, "HSE06": 1.17, "PBEsol": 1.02}, {"member": "amorphous SiO₂ with 4.1 OH per nm²", "note": "1s of N in MeNH2 (which has no bond to the surface), bonded to 2 H and C; counted from free MeNH2's N bonded to 2 H and C; its sort is unchecked against measurements", "r²SCAN": 0.36, "HSE06": 0.36, "PBEsol": 0.3}, {"member": "amorphous HfO₂ with 6.7 OH per nm²", "note": "1s of N in MeNH2, bonded to 2 H and C, and to Hf of the surface; counted from free MeNH2's N bonded to 2 H and C; its sort is unchecked against measurements", "r²SCAN": -0.19, "HSE06": -0.14, "PBEsol": -0.29}], "agreement": {"margin": 0.1, "all methods": {"on_each_member's_sign": {"agree": 3, "disagree": 0}, "on_each_pair's_order": {"agree": 3, "disagree": 0}}, "HSE06 against r²SCAN": {"on_each_member's_sign": {"agree": 3, "disagree": 0}, "on_each_pair's_order": {"agree": 3, "disagree": 0}, "mean_difference": 0.0367, "mean_absolute_difference_as_percent_of_the_mean_size": 6.6, "mean_absolute_difference_in_changes_between_members_as_percent_of_their_mean_size": 4.6}, "PBEsol against r²SCAN": {"on_each_member's_sign": {"agree": 3, "disagree": 0}, "on_each_pair's_order": {"agree": 3, "disagree": 0}, "mean_difference": -0.0833, "mean_absolute_difference_as_percent_of_the_mean_size": 15.1, "mean_absolute_difference_in_changes_between_members_as_percent_of_their_mean_size": 3.1}}}, {"quantity": "C 1s binding energy from the clean face's vacuum level, in eV", "methods_and_checks": ["Plane-wave PAW DFT in VASP 6.6.1, as the difference of total energies with and without a core hole, corrected on a surface for the hole's periodic images. Each functional takes the same structure, which r²SCAN+rVV10 in our DFT code relaxed, mostly from a learned potential's proposal. Each element's binding energies are tied to one measured line, so the functionals' agreement on their size shows little, and it's their changes between members that test them. The runs have a frozen core, and on our test molecules r²SCAN's 2p shifts of Al, Si, P and S were on average 6 to 7% larger than all-electron PySCF's, by up to 0.6 eV, and some metals' were off by as large a share or more. A small shift whose initial- and final-state parts nearly cancel can be off by a larger one. A member with unlike atoms of an element gives the sort that its note names. Unless the quantity names an element, that atom can be of another element from one member to the next, as the one that binds comes first. Outside metals each face has its own zero, its vacuum level, so a change of binding energy between faces includes that of their potentials, and spectra wouldn't show it as it stands. Members can differ in their site and coverage, and their own records have the known errors."], "members": [{"member": "amorphous Al₂O₃ with 7.2 OH per nm²", "note": "1s of C in MeNH2, bonded to 3 H and N", "r²SCAN": 291.8, "HSE06": 291.84, "PBEsol": 291.69}, {"member": "amorphous SiO₂ with 4.1 OH per nm²", "note": "1s of C in MeNH2 (which has no bond to the surface), bonded to 3 H and N; its sort is unchecked against measurements", "r²SCAN": 291.74, "HSE06": 291.76, "PBEsol": 291.69}, {"member": "amorphous HfO₂ with 6.7 OH per nm²", "note": "1s of C in MeNH2, bonded to 3 H and N; its sort is unchecked against measurements", "r²SCAN": 290.83, "HSE06": 290.88, "PBEsol": 290.7}], "agreement": {"margin": 0.1, "all methods": {"on_each_member's_sign": {"agree": 3, "disagree": 0}, "on_each_pair's_order": {"agree": 2, "disagree": 0, "too_close_to_tell": 1}}, "HSE06 against r²SCAN": {"on_each_member's_sign": {"agree": 3, "disagree": 0}, "on_each_pair's_order": {"agree": 2, "disagree": 0, "too_close_to_tell": 1}, "mean_difference": 0.0367, "mean_absolute_difference_as_percent_of_the_mean_size": 0.0, "mean_absolute_difference_in_changes_between_members_as_percent_of_their_mean_size": 3.1}, "PBEsol against r²SCAN": {"on_each_member's_sign": {"agree": 3, "disagree": 0}, "on_each_pair's_order": {"agree": 2, "disagree": 0, "too_close_to_tell": 1}, "mean_difference": -0.0967, "mean_absolute_difference_as_percent_of_the_mean_size": 0.0, "mean_absolute_difference_in_changes_between_members_as_percent_of_their_mean_size": 8.2}}}, {"quantity": "shift from free MeNH2's C bonded to 3 H and N, in eV", "methods_and_checks": ["Plane-wave PAW DFT in VASP 6.6.1, as the difference of total energies with and without a core hole, corrected on a surface for the hole's periodic images. Each functional takes the same structure, which r²SCAN+rVV10 in our DFT code relaxed, mostly from a learned potential's proposal. Each element's binding energies are tied to one measured line, so the functionals' agreement on their size shows little, and it's their changes between members that test them. The runs have a frozen core, and on our test molecules r²SCAN's 2p shifts of Al, Si, P and S were on average 6 to 7% larger than all-electron PySCF's, by up to 0.6 eV, and some metals' were off by as large a share or more. A small shift whose initial- and final-state parts nearly cancel can be off by a larger one. A member with unlike atoms of an element gives the sort that its note names. Unless the quantity names an element, that atom can be of another element from one member to the next, as the one that binds comes first. Outside metals each face has its own zero, its vacuum level, so a change of binding energy between faces includes that of their potentials, and spectra wouldn't show it as it stands. Members can differ in their site and coverage, and their own records have the known errors."], "members": [{"member": "amorphous Al₂O₃ with 7.2 OH per nm²", "note": "1s of C in MeNH2, bonded to 3 H and N; counted from free MeNH2's C bonded to 3 H and N", "r²SCAN": 0.19, "HSE06": 0.22, "PBEsol": 0.08}, {"member": "amorphous SiO₂ with 4.1 OH per nm²", "note": "1s of C in MeNH2 (which has no bond to the surface), bonded to 3 H and N; counted from free MeNH2's C bonded to 3 H and N; its sort is unchecked against measurements", "r²SCAN": 0.13, "HSE06": 0.14, "PBEsol": 0.07}, {"member": "amorphous HfO₂ with 6.7 OH per nm²", "note": "1s of C in MeNH2, bonded to 3 H and N; counted from free MeNH2's C bonded to 3 H and N; its sort is unchecked against measurements", "r²SCAN": -0.78, "HSE06": -0.74, "PBEsol": -0.91}], "agreement": {"margin": 0.1, "all methods": {"on_each_member's_sign": {"agree": 1, "disagree": 0, "too_close_to_tell": 2}, "on_each_pair's_order": {"agree": 2, "disagree": 0, "too_close_to_tell": 1}}, "HSE06 against r²SCAN": {"on_each_member's_sign": {"agree": 3, "disagree": 0}, "on_each_pair's_order": {"agree": 2, "disagree": 0, "too_close_to_tell": 1}, "mean_difference": 0.0267, "mean_absolute_difference_as_percent_of_the_mean_size": 7.3, "mean_absolute_difference_in_changes_between_members_as_percent_of_their_mean_size": 3.1}, "PBEsol against r²SCAN": {"on_each_member's_sign": {"agree": 1, "disagree": 0, "too_close_to_tell": 2}, "on_each_pair's_order": {"agree": 2, "disagree": 0, "too_close_to_tell": 1}, "mean_difference": -0.1, "mean_absolute_difference_as_percent_of_the_mean_size": 27.3, "mean_absolute_difference_in_changes_between_members_as_percent_of_their_mean_size": 7.2}}}, {"quantity": "shift from the substrate's own line, of a surface atom that the species has changed, in eV", "methods_and_checks": ["Plane-wave PAW DFT in VASP 6.6.1, as the difference of total energies with and without a core hole, corrected on a surface for the hole's periodic images. Each functional takes the same structure, which r²SCAN+rVV10 in our DFT code relaxed, mostly from a learned potential's proposal. Each element's binding energies are tied to one measured line, so the functionals' agreement on their size shows little, and it's their changes between members that test them. The runs have a frozen core, and on our test molecules r²SCAN's 2p shifts of Al, Si, P and S were on average 6 to 7% larger than all-electron PySCF's, by up to 0.6 eV, and some metals' were off by as large a share or more. A small shift whose initial- and final-state parts nearly cancel can be off by a larger one. A member with unlike atoms of an element gives the sort that its note names. Unless the quantity names an element, that atom can be of another element from one member to the next, as the one that binds comes first. Outside metals each face has its own zero, its vacuum level, so a change of binding energy between faces includes that of their potentials, and spectra wouldn't show it as it stands. Members can differ in their site and coverage, and their own records have the known errors."], "members": [{"member": "amorphous Al₂O₃ with 7.2 OH per nm²", "note": "2p3/2 of surface Al bonded to 5 O, and to N of the species", "r²SCAN": 0.54, "HSE06": 0.55, "PBEsol": 0.51}, {"member": "amorphous HfO₂ with 6.7 OH per nm²", "note": "4f7/2 of surface Hf bonded to 6 O, and to N of the species; its sort is unchecked against measurements", "r²SCAN": 0.21, "HSE06": 0.23, "PBEsol": 0.19}], "agreement": {"margin": 0.1, "all methods": {"on_each_member's_sign": {"agree": 2, "disagree": 0}, "on_each_pair's_order": {"agree": 1, "disagree": 0}}, "HSE06 against r²SCAN": {"on_each_member's_sign": {"agree": 2, "disagree": 0}, "on_each_pair's_order": {"agree": 1, "disagree": 0}, "mean_difference": 0.015, "mean_absolute_difference_as_percent_of_the_mean_size": 4.0, "mean_absolute_difference_in_changes_between_members_as_percent_of_their_mean_size": 3.0}, "PBEsol against r²SCAN": {"on_each_member's_sign": {"agree": 2, "disagree": 0}, "on_each_pair's_order": {"agree": 1, "disagree": 0}, "mean_difference": -0.025, "mean_absolute_difference_as_percent_of_the_mean_size": 6.7, "mean_absolute_difference_in_changes_between_members_as_percent_of_their_mean_size": 3.0}}}]}